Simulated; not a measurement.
{"formula": "Ta4AuAlC2", "space_group": "P-6m2", "property": "Mössbauer parameters", "of": {"nucleus": "197Au"}, "method": {"name": "r²SCAN", "program": "dft", "known_error": "Those of linear gold(I) were 11 to 38% too small, and those of square-planar gold(III) up to 1.9 mm/s off, most of all where the measured one is near zero."}, "notes": ["Spin–orbit coupling is left out, which can move the gradients at and beside Ta and Au. In our tests it moved some heavy elements' by next to nothing, and Bi's in Bi₂Se₃ by over half.", "The line was fitted to shifts from −1.47 to +2.45 mm/s, so one outside that range may be further off."], "structure": {"cell": {"a": 3.12, "c": 13.8}, "sites": [["Ta", "2g", 0, 0, 0.3386], ["Ta", "2h", "1/3", "2/3", 0.1628], ["Au", "1a", 0, 0, 0], ["Al", "1d", "1/3", "2/3", 0.5], ["C", "2i", "2/3", "1/3", 0.2491]], "relaxed_in": "r²SCAN", "starting_structure": "a calculated one from the Open Quantum Materials Database"}, "values": {"sites": {"Au": {"isomer_shift_mm_per_s": null, "quadrupole_splitting_mm_per_s": -4.15, "Vzz_1e21_V_per_m2": -39.1, "asymmetry": 0, "Vzz_axis": "along c"}}}, "ground_state": {"method": "r²SCAN", "program": "dft", "energy_above_hull_meV_per_atom": 86, "magnetic_order": "none"}, "notes_on_the_results": {"notes": ["The parameters are for atoms at rest. Velocities are for the γ ray of 77.3 keV. The splitting has the sign of eQVzz, for the ground level's tabulated quadrupole moment Q of +547 mb (Stone, IAEA, INDC(NDS)-0833, 2021).", "At Au the isomer shift comes out as +4.30 mm/s.", "By Löwdin's projections in the DFT code, Au's d orbitals hold 9.52 electrons, and dxy + dx²−y² − (dxz + dyz)/2 − dz² is +0.09, with z along the axis of Vzz. These counts move charge from anions to cations, so they compare only between sites with like neighbours, and to about 0.03 electron. A positive imbalance makes Vzz more positive, but uneven p orbitals, which aren't counted, often outweigh it.", "The isomer shift is against a source in Pt, from the density at the nucleus by a straight line that is fitted to the measured shifts of 12 sites. It misses those by nearly a fifth of their range, so the shift isn't given as a value."]}, "run_times": {"this_property": ["r²SCAN single point with electric field gradients (8 atoms, 4,056 k-points): 3.2 min on 4 vCPUs (Intel Xeon).", "r²SCAN single point with electric field gradients on a coarser k-mesh as a check (8 atoms, 2,000 k-points): 44 s on 4 vCPUs (Intel Xeon).", "r²SCAN single point (8 atoms, 1,024 k-points): 26 s on 4 vCPUs (AMD EPYC).", "Together these used 18 vCPU-minutes."]}}